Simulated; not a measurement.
{"formula": "Ba3MoO6", "space_group": "C2/m", "property": "refractive index and optical absorption", "method": {"name": "r²SCAN by independent particles, moved to HSE06's gap, without excitons, local fields, phonons or spin–orbit coupling", "program": "dft", "known_error": "In our tests on 54 crystals with direct gaps over 1.2 eV, it missed the refractive index measured below the gap by 3% on average, while Abbe numbers were about a quarter too high, and absorption near the edge was often only half the measured."}, "notes": ["The onsets share the error of HSE06's gap. In our tests on 25 oxides of early transition metals to which it gave 2 to 4 eV, HSE06 missed the measured gap, mostly an edge of absorption, by 0.4 eV on average, and was usually too wide.", "Coordinates of k are in the reciprocal axes of the conventional cell.", "The remaining notes are on the crystal's structure and ground state.", "The gap in r²SCAN is typically 20 to 30% too narrow, by our tests."], "structure": {"cell": {"a": 10.503, "b": 6.091, "c": 6.315, "beta": 123.38}, "sites": [["Ba", "2a", 0, 0, 0], ["Ba", "4i", 0.243, 0, 0.7272], ["Mo", "2d", 0, 0.5, 0.5], ["O", "4i", 0.2956, 0, 0.1996], ["O", "8j", 0.0588, 0.2769, 0.3523]], "relaxed_in": "r²SCAN", "starting_structure": "a calculated one from the Alexandria database"}, "values": {"refractive_index_at_long_wavelengths": 2.12, "electronic_permittivity": 4.5, "refractive_index_at_589_nm": 2.2, "refractive_index_at_589_nm_by_polarisation": {"along b": 2.19, "at 24° from a": 2.19, "at 58° from c": 2.23}, "birefringence_at_long_wavelengths": 0.035, "birefringence_at_589_nm": 0.045, "abbe_number": 18, "onset_of_direct_absorption_at_1_per_μm_eV": 3.88, "onset_above_band_gap_eV": 0.57, "onset_of_direct_absorption_at_10_per_μm_eV": 4.21, "direct_absorption_at_589_nm_per_μm": 0, "efficiency_of_an_ideal_solar_cell_0.5_μm_thick_by_direct_absorption_percent": 0.2}, "ground_state": {"method": "r²SCAN", "program": "dft", "energy_above_hull_meV_per_atom": 26, "magnetic_order": "none"}, "notes_on_the_results": {"notes": ["Every transition is moved up by 0.96 eV, which makes the least direct gap 3.72 eV, as in HSE06. The band gap in HSE06 is 3.31 eV, and without phonons nothing is absorbed between the two.", "The transition across r²SCAN's least direct gap, at the zone-boundary point k = (0.5, 0.5, −0.5), is forbidden or nearly so: its Kane energy 2|p|²/m is under 0.01 eV. The first transition at that point whose mean Kane energy is 1 eV or more lies 1.15 eV higher.", "The polarisations' onsets lie close together: their spread, from where one reaches 1 per μm to where all do, is 0.04 eV.", "Up to 11 eV, the mean ε₂, smoothed, has peaks of 8.5 at 5.0 eV, 2.6 at 6.2 eV and 5.8 at 8.6 eV."]}, "run_times": {"this_property": ["HSE06 single point with band energies (10 atoms, 60 k-points, bands at 5 k-points): 2.0 min on 16 vCPUs (Intel Xeon).", "r²SCAN single point with independent-particle optics, 2 runs (10 atoms, 105 k-points): 10 s (1 k-point for the optics, 38 empty bands) and 4.4 min (55 empty bands) on 4 vCPUs.", "Together these used 51 vCPU-minutes."]}}